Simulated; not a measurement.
{"formula": "C9H5CrFO3", "space_group": "P2_1/c", "property": "relaxed structure and formation energy", "method": {"name": "r²SCAN+rVV10", "program": "dft", "known_error": "On molecular and organic crystals with hydrogen in our tests, none with a Hubbard U, it put 14 formation energies 0.1 eV per atom below their measured enthalpies, and made volumes 5% too small, on average. Its competing phases and elements may have used any of our builds. Put on one zero, their energies agreed within 0.13 meV per atom in nine of ten, but about one magnetic run in fifty ended in another state."}, "notes": ["The hull is built from a list of measured and predicted phases of these elements, in the same method. Most of those were relaxed by a learned potential and then loosely by DFT, which in a few left the potential's cell as it was.", "In our tests the cohesive energies of 22 transition metals missed by 0.4 eV per atom on average, and a compound carries its elements' errors in proportion.", "The formation energy leaves out zero-point energy, which matters with so much hydrogen.", "The cohesive energy is relative to free atoms, and not to free molecules.", "An organic compound can lie far above the hull and still keep, since its bonds change only over high barriers.", "The groups are judged by their atoms' distances, and leave out bonds to metals.", "A label such as H1 counts that element's sites, in the structure's order.", "Our list of phases has no other structure of this formula, so none was compared.", "In a crystal of molecules, the gap in r²SCAN+rVV10 was typically 35 to 45% narrower than by G₀W₀ in our tests."], "structure": {"cell": {"a": 6.309, "b": 10.892, "c": 12.384, "beta": 102.13}, "sites": [["Cr", "4e", 0.0104, 0.2452, 0.3948], ["H", "4e", 0.1266, 0.6631, 0.8985], ["H", "4e", 0.2321, 0.5205, 0.0598], ["H", "4e", 0.2663, 0.5254, 0.6159], ["H", "4e", 0.3558, 0.6064, 0.2491], ["H", "4e", 0.3721, 0.6679, 0.7774], ["C", "4e", 0.1275, 0.1616, 0.8004], ["C", "4e", 0.1568, 0.1157, 0.3539], ["C", "4e", 0.1856, 0.6978, 0.981], ["C", "4e", 0.1995, 0.6745, 0.4995], ["C", "4e", 0.2447, 0.6189, 0.0718], ["C", "4e", 0.2401, 0.2154, 0.004], ["C", "4e", 0.264, 0.6239, 0.6045], ["C", "4e", 0.3154, 0.6675, 0.1792], ["C", "4e", 0.3225, 0.7053, 0.6952], ["O", "4e", 0.2051, 0.1034, 0.7404], ["O", "4e", 0.2508, 0.0339, 0.3261], ["O", "4e", 0.3817, 0.1874, 0.0759], ["F", "4e", 0.1431, 0.5998, 0.4124]], "relaxed_in": "r²SCAN+rVV10", "before_relaxation": {"source": "a measured one from the Crystallography Open Database", "space_group": "P2_1/c", "cell": {"a": 6.405, "b": 11.067, "c": 12.712, "beta": 102.94}, "sites": [["Cr", "4e", 0.0132, 0.2449, 0.3953], ["H", "4e", 0.135, 0.663, 0.9162], ["H", "4e", 0.228, 0.5319, 0.0684], ["H", "4e", 0.265, 0.5339, 0.6134], ["H", "4e", 0.346, 0.6218, 0.2399], ["H", "4e", 0.355, 0.6721, 0.7634], ["C", "4e", 0.1302, 0.1616, 0.8024], ["C", "4e", 0.1619, 0.1158, 0.3567], ["C", "4e", 0.1812, 0.6956, 0.9867], ["C", "4e", 0.1936, 0.6787, 0.503], ["C", "4e", 0.2393, 0.6199, 0.0772], ["C", "4e", 0.2452, 0.2153, 0.0043], ["C", "4e", 0.2557, 0.6265, 0.6047], ["C", "4e", 0.3075, 0.6698, 0.1818], ["C", "4e", 0.3131, 0.7045, 0.6952], ["O", "4e", 0.2049, 0.1047, 0.7444], ["O", "4e", 0.2557, 0.0359, 0.3316], ["O", "4e", 0.3858, 0.1879, 0.0735], ["F", "4e", 0.1382, 0.6058, 0.4167]]}}, "values": {"formation_energy_eV_per_atom": -0.386, "energy_above_hull_meV_per_atom": 417, "cohesive_energy_eV_per_atom": 5.35, "band_gap_eV": 3.34, "gap_is_direct": true, "least_direct_gap_eV": 3.34, "density_g_per_cm3": 1.85, "volume_Å3_per_atom": 10.95, "magnetic_order": "none", "covalent_groups_of_non_metals_per_formula_unit": {"C6H5F": 1, "CO": 3}, "dimensions_of_bonding": 0, "is_polar": false, "nearest_neighbours_Å": {"H–C": 1.08, "C–O": 1.16, "C–F": 1.34, "Cr–C": 1.81}, "neighbours": {"Cr": "9 C (3 at 1.81 to 1.82 and 6 at 2.22 to 2.24 Å)", "H1, H2, H3, H4 and H5": "1 C at 1.08 Å", "C1, C2 and C6": "1 O at 1.16 Å and 1 Cr at 1.81 to 1.82 Å (O–C–Cr 177 to 179°)", "C3, C5, C7, C8 and C9": "1 H at 1.08 Å, 2 C at 1.39 to 1.42 Å (C–C–C 118 to 121°) and 1 Cr at 2.22 to 2.24 Å", "C4": "1 F at 1.34 Å, 2 C at 1.39 and 1.41 Å and 1 Cr at 2.23 Å", "O1, O2 and O3": "1 C at 1.16 Å", "F": "1 C at 1.34 Å"}, "lowest_mixture_of_other_formulas": [{"formula": "C", "share_of_atoms": 0.461}, {"formula": "Cr(OH)3", "space_group": "R-3", "share_of_atoms": 0.246, "formation_energy_eV_per_atom": -1.597, "structure_is_by_analogy": true}, {"formula": "CrF3·2H2O", "space_group": "P2_1/c", "share_of_atoms": 0.175, "formation_energy_eV_per_atom": -1.925, "structure_is_by_analogy": true}, {"formula": "CH4", "space_group": "I-43m", "share_of_atoms": 0.066, "formation_energy_eV_per_atom": -0.258, "structure_is_from": "the Materials Project"}, {"formula": "H2O", "space_group": "R-3", "share_of_atoms": 0.053, "formation_energy_eV_per_atom": -1.067, "structure_is_from": "the Materials Project"}], "energy_above_that_mixture_meV_per_atom": 417}, "measured": ["Measured at 100 K: a = 6.405 Å, b = 11.067 Å, c = 12.712 Å and β = 102.94° (Zeller et al., Acta Crystallographica E, 2004; COD 2203583). The relaxed volume is 5.3% smaller. In the measured cell, the relaxed fractional coordinates put every atom but H within 0.10 Å of its measured place, and every H within 0.22 Å. A measured place of H is often rough, above all where it was found with X-rays, which hardly see H and put it too near the atom that it is bonded to."], "notes_on_the_results": {"notes": ["DFT reaches this structure both by itself and after a learned potential has taken the relaxation's first steps. No distortion of lower symmetry was looked for, except any that an order of spins or orbitals brings, so the crystal may be unstable against one.", "Its volume ends 5% smaller than in the measured structure from which it began. The calculation leaves out thermal and zero-point expansion.", "The strongest bonds, judged by their lengths, form separate CrH₅C₉O₃F groups, and the shortest contact between those is H–H at 2.37 Å. Between atoms other than H it is C–O at 2.99 Å.", "The formation energy is relative to antiferromagnetic bcc Cr, H₂ molecules, graphite, O₂ molecules and F₂ molecules.", "No moments survive from a start with parallel spins.", "The band gap is direct, at the zone-boundary point k = (0.5, 0, 0). The valence bands are as high at the zone-boundary point k = (0.5, 0, −0.5), to within 0.01 eV. Here k is in the reciprocal axes of the conventional cell."]}, "run_times": {"relaxation_and_ground_state": ["The learned potential PET-OMat, first guess at the structure, which DFT may not use (76 atoms): 43 s on 4 vCPUs (AMD EPYC).", "r²SCAN+rVV10 single point, 2 runs (76 atoms, 12 k-points, spin-polarised): 34 to 39 s each on 16 vCPUs (Intel Xeon).", "r²SCAN+rVV10 relaxation, 5 runs (76 atoms): from 16 s (16 k-points, 2 steps) to 86 s (12 k-points, 14 steps) on 16 vCPUs (Intel Xeon), summing to 2.9 min.", "r²SCAN+rVV10 single point with band energies, 2 runs (76 atoms, 16 k-points): 23 s (bands at 15 k-points) and 39 s (bands at 61 k-points) on 16 vCPUs (Intel Xeon).", "Together these used 85 vCPU-minutes."]}}